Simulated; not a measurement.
{"formula": "Al2TiBr8", "space_group": "C2/c", "property": "magnetic ordering temperature, exchange couplings and magnons", "method": {"name": "r²SCAN+U+rVV10 (U = 1.4 eV on Ti) fit to collinear orders' energies, with a classical Monte Carlo", "program": "The DFT code and UppASD 6.0.2", "known_error": "On oxides and fluorides with a U it was mostly too low, and came within a quarter of the measured ordering temperature for 7 of 9 in our first test but only 1 of 11 in a second, where it gave 0.1 to 2 times the measured one, and it was far too high for a ferromagnetic iodide."}, "notes": ["These values belong to the calculated collinear order, which may well not be the real one, and another order would have others.", "The couplings are from the energies of collinear orders, with the relaxed crystal held. 11 runs were made, in cells of up to 44 atoms. The k-meshes have 12 to 18 points.", "The model leaves out anisotropy, which can hold a collinear order against a small gain.", "The Curie–Weiss temperature is much rougher than an ordering temperature, and can have the wrong sign where couplings compete.", "A coupling's neighbours are the number of such pairs that an atom of its first site has, on average.", "With the same couplings, quantum spins S would have mean-field and Curie–Weiss temperatures (S + 1)/S times as large as these classical ones.", "With a U the couplings and magnons may still be too strong. Classical spins order too low, which can hide that in the temperature.", "The remaining notes are on the crystal's structure and ground state.", "In our tests on five chlorides and bromides, the gap in r²SCAN with a U was up to 1.5 eV too narrow.", "r²SCAN+U+rVV10 can choose the wrong magnetic order, or give one to a crystal that really has none."], "caution": "Some of these results are doubtful; see the notes after them.", "structure": {"cell": {"a": 18.126, "b": 7.93, "c": 12.481, "beta": 131.56}, "sites": [["Al", "8f", 0.0896, 0.2552, 0.0332], ["Ti", "4e", 0, 1.0095, 0.25], ["Br", "8f", 0.0709, 0.2396, 0.6887], ["Br", "8f", 0.0896, 0.2594, 0.2209], ["Br", "8f", 0.1597, 0.0066, 0.0347], ["Br", "8f", 0.1692, 0.4878, 0.0515]], "relaxed_in": "r²SCAN+U+rVV10 (U = 1.4 eV on Ti)", "starting_structure": "a calculated one from the Materials Project"}, "values": {"neel_temperature_K": null, "mean_field_temperature_K": null, "curie_weiss_temperature_K": -4.6, "model_keeps_the_order": false, "magnon_bandwidth_meV": null, "mean_spins_with_what_they_induce_μB": {"Ti": 2.0}, "chief_couplings": [{"pair": "Ti–Ti", "distance_Å": 6.24, "neighbours": 2, "spins": "opposed", "J_meV": -0.58}, {"pair": "Ti–Ti", "distance_Å": 7.93, "neighbours": 2, "spins": "parallel", "J_meV": -0.01}, {"pair": "Ti–Ti", "distance_Å": 7.93, "neighbours": 2, "spins": "opposed", "J_meV": 0.0}]}, "ground_state": {"method": "r²SCAN+U+rVV10", "program": "dft", "energy_above_hull_meV_per_atom": 0, "magnetic_order": "antiferromagnetic"}, "notes_on_the_results": {"notes": ["They are fitted to E = −Σ J e·e over pairs of unit vectors, so a positive J favours parallel spins. There are 4 couplings, out to 7.9 Å, which take in those of longer bonds. Of the couplings, 1 is too small to tell from none, and taken as none. The fit misses the energies by 0.00 meV per spin, where those energies span 1.2 meV per spin.", "All of one atom's couplings add up to: Ti +1.12 meV. In such a sum each counts as positive where it favours this order. In the model, parallel spins lie 1.2 meV per spin above this order, with the structure held.", "Cooled in UppASD, the model ends in a spiral or canted state, 0.03 meV per spin below this order. That gain is 4.8% of the cooled state's energy. In that state the Ti–Ti pairs at 7.93 Å that are parallel in this order have a mean cosine of −1.00, and the Ti–Ti pairs at 7.93 Å that are opposed in this order have a mean cosine of 0.00.", "In a classical Monte Carlo (UppASD) the cooled state orders at 0.68 K, against 4.6 K in mean field. Since that state isn't the collinear order that was calculated, neither of its temperatures is given as a value. In one direction its order has next to no stiffness, since its layers or chains are hardly coupled or since couplings cancel, and a lone layer or chain of such spins never quite orders. So the Monte Carlo's figure is only an estimate: the temperature at which the order spreads across the finite sample that was simulated, or across one of its layers. Whether and where the real crystal orders would depend on its anisotropy and on quantum fluctuations, which are left out."]}, "run_times": {"this_property": ["r²SCAN+U+rVV10 single point, 11 runs (spin-polarised): from 10 s (22 atoms, 18 k-points) to 29 s (44 atoms, 12 k-points) on 16 vCPUs (AMD EPYC), summing to 3.9 min.", "UppASD, classical Heisenberg Monte Carlo temperature scan with the model's ground state (2 spins and 6 couplings per cell, supercells of some thousands of spins): 52 s on 16 vCPUs (AMD EPYC).", "Together these used 76 vCPU-minutes."]}}